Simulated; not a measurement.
{"formula": "ScTiAg", "space_group": "P4/nmm", "property": "relaxed structure and formation energy", "method": {"name": "r²SCAN", "program": "dft", "known_error": "On alloys and other crystals with few anions or none in our tests, it missed measured formation enthalpies by 0.05 eV per atom and volumes by 1.5% on average. Its competing phases and elements may have used any of our builds. Put on one zero, their energies agreed within 0.13 meV per atom in nine of ten, but about one magnetic run in fifty ended in another state."}, "notes": ["A learned potential took the relaxation's first steps, and DFT finished it. No distortion of lower symmetry was looked for, except any that an order of spins or orbitals brings, so the crystal may be unstable against one.", "The hull is built from a list of measured and predicted phases of these elements, in the same method. Most of those were relaxed by a learned potential and then loosely by DFT, which in a few left the potential's cell as it was.", "In our tests the cohesive energies of 22 transition metals missed by 0.4 eV per atom on average, and a compound carries its elements' errors in proportion.", "The states at the Fermi level are averaged over about 0.1 eV.", "The formation energy is relative to hcp Sc (ferromagnetic in r²SCAN, unlike the real metal; the moments lower that metal by about 40 meV per Sc atom), ω-Ti (lower in r²SCAN than its usual form) and fcc Ag.", "Our list of phases has no other structure of this formula, so none was compared.", "r²SCAN can give a metal moments that are too large, or that the real one lacks, and can choose the wrong order."], "caution": "Some of these results are doubtful; see the notes after them.", "structure": {"origin_choice": 2, "cell": {"a": 3.508, "c": 9.432}, "sites": [["Sc", "2c", 0.25, 0.25, 0.2405], ["Ti", "2c", 0.25, 0.25, 0.5627], ["Ag", "2c", 0.25, 0.25, 0.918]], "relaxed_in": "r²SCAN", "before_relaxation": {"source": "a calculated one from the Alexandria database", "space_group": "P4/nmm", "origin_choice": 2, "cell": {"a": 3.505, "c": 9.443}, "sites": [["Sc", "2c", 0.25, 0.25, 0.2482], ["Ti", "2c", 0.25, 0.25, 0.5591], ["Ag", "2c", 0.25, 0.25, 0.9163]]}}, "values": {"formation_energy_eV_per_atom": -0.117, "energy_above_hull_meV_per_atom": 60, "cohesive_energy_eV_per_atom": 3.98, "band_gap_eV": 0.0, "states_at_fermi_level_per_eV_per_atom": 0.77, "unenhanced_sommerfeld_coefficient_mJ_per_K2_per_mol_of_atoms": 1.81, "density_g_per_cm3": 5.74, "volume_Å3_per_atom": 19.34, "magnetic_order": "antiferromagnetic", "kind_of_order_is_decided_in_this_method": true, "net_moment_μB_per_formula_unit": 0.0, "dimensions_of_bonding": 3, "is_polar": false, "nearest_neighbours_Å": {"Ti–Ti": 2.75, "Sc–Ag": 2.9}, "neighbours": {"Sc": "5 Ag (4 at 2.90 and 1 at 3.04 Å), 5 Ti (1 at 3.04 and 4 at 3.10 Å) and 4 Sc at 3.51 Å", "Ti": "4 Ti at 2.75 Å, 5 Sc (1 at 3.04 and 4 at 3.10 Å) and 1 Ag at 3.35 Å", "Ag": "5 Sc (4 at 2.90 and 1 at 3.04 Å), 4 Ag at 2.92 Å and 1 Ti at 3.35 Å"}, "lowest_mixture_of_other_formulas": [{"formula": "ScAg", "space_group": "Pm-3m", "share_of_atoms": 0.667, "formation_energy_eV_per_atom": -0.266, "structure_is_from": "the Materials Project"}, {"formula": "Ti", "share_of_atoms": 0.333}], "energy_above_that_mixture_meV_per_atom": 60}, "notes_on_the_results": {"notes": ["In its magnetic order, a distortion strains the crystal by up to 0.3%, which is averaged out in the structure that is given."]}, "run_times": {"relaxation_and_ground_state": ["The learned potential PET-MAD, first guess at the structure, which DFT may not use (6 atoms): 11 s on 4 vCPUs (AMD EPYC).", "r²SCAN single point, 7 runs: from 5 s (6 atoms, 384 k-points, light settings) to 23 s (12 atoms, 196 k-points, spin-polarised, light settings) on 4 vCPUs (AMD EPYC), summing to 85 s.", "r²SCAN single point, 6 runs (spin-polarised): from 12 s (12 atoms, 192 k-points, light settings) to 44 s (24 atoms, 96 k-points, light settings) on 16 vCPUs (AMD EPYC), summing to 2.2 min.", "r²SCAN relaxation, 3 runs (spin-polarised): from 10 s (6 atoms, 324 k-points, 5 steps) to 30 s (12 atoms, 192 k-points, 5 steps) on 16 vCPUs (AMD EPYC), summing to 68 s.", "r²SCAN single point, 2 runs (spin-polarised, light settings): 42 s (6 atoms, 384 k-points) and 53 s (12 atoms, 196 k-points) on 4 vCPUs (AMD EPYC).", "r²SCAN single point with band energies (12 atoms, 384 k-points, bands at 195 k-points, spin-polarised): 34 s on 16 vCPUs (AMD EPYC).", "Together these used 75 vCPU-minutes."]}}